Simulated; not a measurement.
{"formula": "TlCd2MnBr8", "space_group": "P-1", "property": "effective masses", "method": {"name": "r²SCAN+U+rVV10 without spin–orbit coupling or phonons, as the bare bands' conductivity masses, averaged over each edge's carriers at 300 K", "program": "The DFT code and BoltzTraP2 26.3.1"}, "notes": ["A carrier's mass is the harmonic mean over directions.", "The distance to the next band is the least at one k-point, among the states within 0.1 eV of the edge.", "A density-of-states mass is that of one band with both spins which would hold as many carriers.", "Spin–orbit coupling on its heavy atoms can change the masses markedly.", "The moments are held in their order, which a real crystal may have lost at 300 K. Another order, even of nearly the same energy, can halve or double a heavy mass.", "These masses can depend strongly on the U, and with the same U two codes differed by a quarter in one of our tests. Real carriers in such a crystal may hop as small polarons, which are left out.", "Coordinates of k are in the reciprocal axes of the conventional cell.", "The remaining notes are on the crystal's structure and ground state.", "In our tests on five chlorides and bromides, the gap in r²SCAN with a U was up to 1.5 eV too narrow.", "r²SCAN+U+rVV10 can choose the wrong magnetic order, or give one to a crystal that really has none."], "caution": "Some of these results are doubtful; see the notes after them.", "values": {"electron_mass_mₑ": 3.3, "electron_masses_by_direction_mₑ": {"at 18° from [1−11]": 1.4, "at 11° from [110]": 6.0, "at 14° from [1−1−1]": 24}, "electron_density_of_states_mass_mₑ": 3.3, "effective_density_of_conduction_states_at_300_K_per_cm3": 1.5e+20, "conduction_bottom_at": "near k = (0.33, 0.2, −0.1)", "distance_to_the_next_conduction_band_of_its_spin_eV": 2.89, "distance_to_the_conduction_bottom_of_the_other_spin_eV": 2.59, "hole_mass_mₑ": 2.1, "hole_masses_by_direction_mₑ": {"at 20° from the normal to the bc plane": 1.4, "at 11° from [011]": 2.1, "at 26° from [01−1]": 4.4}, "hole_density_of_states_mass_mₑ": 2.8, "effective_density_of_valence_states_at_300_K_per_cm3": 1.2e+20, "valence_top_at": "near k = (0.16, 0.16, 0.46)", "distance_to_the_next_valence_band_of_its_spin_eV": 0.02, "distance_to_the_valence_top_of_the_other_spin_eV": 0.07}, "structure": {"cell": {"a": 6.575, "b": 6.528, "c": 9.204, "alpha": 80.76, "beta": 86.55, "gamma": 70.78}, "sites": [["Tl", "1a", 0, 0, 0], ["Cd", "2i", 0.3833, 0.3643, 0.2825], ["Mn", "1b", 0, 0, 0.5], ["Br", "2i", 0.1817, 0.7161, 0.712], ["Br", "2i", 0.2389, 0.217, 0.5375], ["Br", "2i", 0.2854, 0.7852, 0.3022], ["Br", "2i", 0.3203, 0.3021, 0.0274]], "relaxed_in": "r²SCAN+U+rVV10 (U = 1.7 eV on Mn)", "starting_structure": "a calculated one from the Alexandria database"}, "ground_state": {"method": "r²SCAN+U+rVV10", "program": "dft", "energy_above_hull_meV_per_atom": 122, "magnetic_order": "ferromagnetic", "kind_of_order_is_decided_in_this_method": false}, "notes_on_the_results": {"notes": ["HSE06 puts the valence top at zone-boundary point k = (0, 0.5, 0.5), so the holes' masses may differ from these.", "The gap of these bands, 0.24 eV, is well under HSE06's, 0.81, but HSE06 can overstate the gaps of such compounds, so either may be the nearer.", "The real crystal may be a metal, without these band edges.", "The remaining notes are on the crystal's structure and ground state.", "The magnetic order is undecided, since the lowest states are too close to rank with confidence.", "The gap depends on the order: in r²SCAN+U+rVV10 and on the same k-points, another state, with opposed spins and no net moment, has a gap that is 0.09 eV wider."], "on_the_method": {"known_error": "We have no test on magnets or on bands as narrow as its electrons', whose masses depend strongly on the functional and the U, and whose real carriers often hop as small polarons."}}, "run_times": {"this_property": ["r²SCAN+U+rVV10 single point with band energies, 6 runs (12 atoms, 120 k-points, spin-polarised): from 10 s (bands at 2 k-points) to 89 s (bands at 285 k-points) on 16 vCPUs, summing to 4.3 min.", "BoltzTraP2, band interpolation and Boltzmann transport (12 atoms, 9 bands, 600 irreducible k-points): 9 s on 4 vCPUs (AMD EPYC).", "Together these used 69 vCPU-minutes."]}}